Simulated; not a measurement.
{"formula": "In3SbS2", "space_group": "Pmn2_1", "property": "electric field gradients and quadrupole couplings", "method": {"name": "r²SCAN+rVV10", "program": "dft", "known_error": "In our tests on 74 crystals, 83 quadrupole couplings of various elements lay typically 10% from the measured ones, and within 25% four times in five, though small ones can be far off."}, "notes": ["The gradients are for atoms at rest. Vzz is the tensor's principal value of largest size. A coupling is the size of eQVzz/h, for the isotope's tabulated quadrupole moment Q (Stone, IAEA, INDC(NDS)-0833, 2021). A site's number counts its element's sites in the structure's order.", "Spin–orbit coupling is left out, which can move the gradients at and beside In and Sb. In our tests it moved some heavy elements' by next to nothing, and Bi's in Bi₂Se₃ by over half."], "caution": "Some of these results are doubtful; see the notes after them.", "structure": {"cell": {"a": 4.13, "b": 17.005, "c": 4.192}, "sites": [["In", "2a", 0, 0.0777, 0], ["In", "2a", 0, 0.4223, 0.0525], ["In", "2a", 0, 0.7422, 0.0868], ["Sb", "2a", 0, 0.2458, 0.091], ["S", "2a", 0, 0.5788, 0.0844], ["S", "2a", 0, 0.9282, 0.0879]], "relaxed_in": "r²SCAN+rVV10", "starting_structure": "a calculated one from the Alexandria database"}, "values": {"sites": {"In1": {"Vzz_1e21_V_per_m2": -14.4, "asymmetry": 0.2, "isotope": "115In", "quadrupole_coupling_size_MHz": 269, "highest_NQR_line_MHz": 44.7}, "In2": {"Vzz_1e21_V_per_m2": -8.64, "asymmetry": 0.0, "isotope": "115In", "quadrupole_coupling_size_MHz": 161, "highest_NQR_line_MHz": 26.9}, "In3": {"Vzz_1e21_V_per_m2": 16.9, "asymmetry": 0.03, "isotope": "115In", "quadrupole_coupling_size_MHz": 315, "highest_NQR_line_MHz": 52.4}, "Sb": {"Vzz_1e21_V_per_m2": 13.0, "asymmetry": 0.0, "Vzz_axis": "along b (towards a neighbouring In)", "isotope": "121Sb", "quadrupole_coupling_size_MHz": 171, "highest_NQR_line_MHz": 51.3}, "S1": {"Vzz_1e21_V_per_m2": 2.6, "asymmetry": 0.16, "isotope": "33S", "quadrupole_coupling_size_MHz": 4.36, "highest_NQR_line_MHz": 2.19}, "S2": {"Vzz_1e21_V_per_m2": -2.28, "asymmetry": 0.88, "isotope": "33S", "quadrupole_coupling_size_MHz": 3.83, "highest_NQR_line_MHz": 2.15}}}, "ground_state": {"method": "r²SCAN+rVV10", "program": "dft", "energy_above_hull_meV_per_atom": 101, "magnetic_order": "none"}, "notes_on_the_results": {"notes": ["Among the atoms of Sb, Vzz lies along 2 different directions.", "By Löwdin's projections, Sb's p orbital along the axis of Vzz holds 1.09 electrons, and the two across it 1.17 each on average. These counts move charge from anions to cations, so they compare only between sites with like neighbours, and to about 0.03 electron. In our tests an imbalance of under 0.2 electron followed the gradient poorly.", "At In1, In2, In3, S1 and S2, a coarser mesh of k-points may change the gradient by up to a quarter, or by 0.04 × 10²¹ V/m² where it is small.", "Where the asymmetry is near 1, Vzz's sign and axis say little."]}, "run_times": {"this_property": ["r²SCAN+rVV10 single point with electric field gradients, 2 runs (12 atoms): 16 s (288 k-points) and 23 s (648 k-points) on 16 vCPUs (AMD EPYC).", "r²SCAN+rVV10 single point (12 atoms, 288 k-points): 14 s on 16 vCPUs (AMD EPYC).", "Together these used 14 vCPU-minutes."]}}